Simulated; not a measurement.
{"material": "amorphous Al₄₀Mg₃₁Si₂₉ oxide", "family": "silicate glasses and oxynitrides", "design": {"base": "Si", "second": "Mg", "second_percent": 31, "third": "Al", "third_percent": 40, "fourth": null, "fourth_percent": 0, "nitrogen": 0}, "nominal_atomic_percent": {"Al": 16.06, "Mg": 12.45, "O": 59.84, "Si": 11.65}, "method": "One cell of this glass, which learned potentials quenched from the melt and DFT then relaxed. One cell's values scatter about the glass's. Springs kept the hot anions from pairing. So fast a quench leaves more disorder than a real glass has, and the composition may really crystallise or unmix. VASP then calculated the cells in r²SCAN+rVV10 at one k-point, without spin. A cell counts as relaxed if no force is over 0.15 eV/Å. A learned potential proposes how the ions follow a strain or a field, and directions in which it slides are pinned. That can leave one cell's modulus a fifth too high. The moduli are Voigt's averages, an upper bound. Neighbours are counted within 1.32 times the cation's usual distance to its three nearest anions, and their means are over the cations. The mean bond length averages each kind of bond's median. The formation energy is from the elements' crystals and molecules, whose runs had their own cutoff and k-meshes, with no correction. The electrons' responses are plain r²SCAN's. The spectrum is of independent electrons on a finer mesh, with the empty bands raised by HSE06's shift. Tauc's line is fitted where α is 30,000 to 200,000 per cm, and no gap is given where it ends well below the cells' lowest transitions. The index is at 633 nm, from ε∞ in a finite field, with that spectrum's dispersion.", "check_against_measurements": {"summary": "Against measurements on dense films and bulk glasses of oxides and oxynitrides, this method's mean error, and its root-mean-square error in a change, were: density 1% low and 5% (45 cases); Young's modulus 18% low and 21% (29 cases); index 1% high and 3% (34 cases); dielectric constant κ 3% low and 37% (76 cases); Tauc gap 13% low and 23% (31 cases, and 1 with no value). Over amorphous materials of all sorts, they were 1% high and 2% for 50 bond lengths, and 1% high and 13% for 53 coordination numbers. No formation energy or thermal conductivity was compared.", "properties": {"density": {"bar": "met", "least_change_taken_as_resolved": "12%"}, "Young's modulus": {"bar": "missed, with an error in a change of 21% (23% among films), against a bar of 11% and 64% for predicting no change", "least_change_taken_as_resolved": "26%"}, "refractive index": {"bar": "missed, with an error in a change of 4.1% among films, against a bar of 3.5% and 19% for predicting no change", "least_change_taken_as_resolved": "7%"}, "dielectric constant κ": {"bar": "missed, with an error in a change of 37% (45% among films), against a bar of 15% and 90% for predicting no change", "least_change_taken_as_resolved": "57%"}, "Tauc gap": {"bar": "missed, with an error in a change of 23%, against a bar of 9% and 39% for predicting no change", "least_change_taken_as_resolved": "26%"}, "mean bond length": {"bar": "missed, with an error in a change of 2.7% among films, against a bar of 2% and 22% for predicting no change", "least_change_taken_as_resolved": "4%"}, "mean coordination number": {"bar": "missed, with an error in a change of 13% (15% among films), against a bar of 10% and 69% for predicting no change", "least_change_taken_as_resolved": "17%"}}}, "atoms_in_the_cell": {"Al": 16, "Mg": 12, "O": 60, "Si": 12}, "density_g_per_cm3": 3.011, "youngs_modulus_gpa": 126.287, "mean_coordination": 4.65, "mean_bond_length_angstrom": 1.85, "formation_energy_ev_per_atom": -3.071, "bulk_modulus_gpa": 99.541, "shear_modulus_gpa": 49.003, "failures": [], "structure_from_the_learned_potential": {"cubic_cell_side_angstrom": 10.378, "positions_angstrom": {"Al": [[3.11, 2.225, 3.138], [1.652, 6.502, 10.263], [9.064, 0.438, 2.21], [8.868, 0.8, 5.23], [2.336, 3.827, 8.289], [6.798, 4.155, 6.011], [4.869, 4.766, 3.676], [5.666, 3.244, 8.705], [8.459, 4.404, 8.671], [7.41, 5.597, 1.721], [2.653, 7.638, 4.877], [9.751, 5.263, 0.746], [7.322, 2.824, 3.421], [0.612, 6.065, 7.207], [8.335, 2.728, 0.322], [1.378, 3.458, 0.852]], "Mg": [[9.79, 4.023, 5.5], [2.819, 1.111, 6.475], [5.838, 7.179, 4.723], [0.976, 8.86, 6.618], [1.945, 0.314, 1.466], [8.851, 7.444, 5.253], [0.46, 5.911, 3.187], [4.021, 5.762, 6.558], [5.439, 3.24, 1.179], [5.182, 9.012, 6.917], [6.975, 8.694, 10.18], [4.155, 5.529, 9.481]], "O": [[1.75, 2.182, 2.01], [9.122, 0.998, 0.499], [10.203, 7.0, 0.094], [1.862, 5.612, 8.707], [7.636, 7.234, 8.955], [6.477, 4.47, 2.751], [9.063, 5.515, 2.349], [5.113, 6.719, 8.077], [8.078, 4.96, 0.13], [9.694, 9.586, 5.192], [0.334, 10.166, 2.661], [2.654, 2.408, 4.878], [9.725, 0.829, 8.267], [7.324, 0.57, 5.979], [4.068, 4.129, 7.865], [7.187, 5.097, 7.51], [5.153, 1.802, 9.627], [4.245, 7.827, 5.558], [1.819, 9.261, 4.737], [10.222, 7.915, 7.796], [8.127, 9.401, 2.006], [9.751, 5.902, 5.915], [8.908, 9.069, 9.661], [7.547, 2.907, 9.135], [5.832, 9.139, 3.222], [4.114, 3.523, 2.622], [2.513, 3.402, 9.973], [1.118, 5.233, 1.219], [6.923, 7.661, 6.454], [2.32, 6.919, 3.257], [5.53, 4.395, 10.062], [3.372, 4.935, 4.805], [5.59, 10.12, 0.886], [4.806, 6.451, 2.999], [9.611, 5.746, 8.545], [1.577, 4.359, 6.582], [10.001, 3.431, 0.366], [3.622, 8.642, 1.923], [7.249, 2.397, 1.651], [3.317, 6.357, 0.726], [10.261, 7.687, 3.723], [6.851, 7.315, 1.344], [1.617, 2.167, 7.754], [3.764, 0.634, 2.662], [4.703, 0.528, 6.267], [1.848, 7.052, 6.298], [3.33, 0.022, 10.061], [7.533, 7.389, 3.848], [6.076, 2.757, 6.881], [2.194, 8.056, 9.586], [5.634, 9.564, 8.822], [0.853, 4.209, 4.104], [2.252, 9.909, 7.642], [10.183, 1.774, 5.871], [9.585, 3.451, 7.611], [5.897, 2.147, 4.355], [8.604, 1.401, 3.58], [8.011, 3.599, 4.912], [5.704, 5.26, 5.264], [0.925, 10.247, 10.091]], "Si": [[2.104, 3.984, 5.075], [9.358, 7.38, 9.063], [7.167, 8.307, 2.62], [2.194, 9.569, 9.213], [9.731, 0.065, 9.675], [0.018, 2.082, 7.451], [3.536, 7.008, 2.177], [4.719, 9.788, 2.247], [4.941, 0.249, 9.808], [0.369, 9.161, 3.956], [6.691, 6.688, 7.729], [5.975, 1.448, 5.833]]}}, "structure_relaxed_by_dft": {"cubic_cell_side_angstrom": 10.367, "positions_angstrom": {"Al": [[3.1, 2.224, 3.138], [1.651, 6.493, 10.251], [9.055, 0.444, 2.2], [8.857, 0.804, 5.224], [2.343, 3.817, 8.286], [6.789, 4.153, 6.005], [4.859, 4.767, 3.677], [5.663, 3.25, 8.694], [8.451, 4.398, 8.661], [7.4, 5.578, 1.72], [2.652, 7.628, 4.87], [9.743, 5.254, 0.734], [7.301, 2.815, 3.416], [0.612, 6.046, 7.201], [8.32, 2.732, 0.32], [1.379, 3.451, 0.858]], "Mg": [[9.775, 4.01, 5.479], [2.82, 1.106, 6.467], [5.833, 7.171, 4.717], [0.981, 8.844, 6.611], [1.945, 0.306, 1.472], [8.837, 7.43, 5.262], [0.455, 5.905, 3.171], [4.001, 5.781, 6.559], [5.418, 3.246, 1.181], [5.192, 9.004, 6.904], [6.965, 8.681, 10.17], [4.157, 5.53, 9.466]], "O": [[1.739, 2.171, 2.011], [9.107, 1.003, 0.492], [10.19, 6.994, 0.098], [1.863, 5.599, 8.698], [7.626, 7.227, 8.949], [6.461, 4.463, 2.752], [9.054, 5.501, 2.338], [5.107, 6.715, 8.071], [8.068, 4.941, 0.125], [9.684, 9.583, 5.186], [0.331, 10.149, 2.649], [2.657, 2.409, 4.88], [9.718, 0.822, 8.247], [7.318, 0.569, 5.979], [4.072, 4.132, 7.858], [7.178, 5.094, 7.504], [5.147, 1.802, 9.604], [4.243, 7.812, 5.563], [1.82, 9.248, 4.732], [10.206, 7.91, 7.777], [8.125, 9.389, 2.005], [9.731, 5.882, 5.917], [8.899, 9.059, 9.649], [7.537, 2.901, 9.117], [5.83, 9.126, 3.226], [4.091, 3.534, 2.62], [2.516, 3.384, 9.968], [1.122, 5.227, 1.214], [6.922, 7.651, 6.443], [2.312, 6.914, 3.249], [5.528, 4.398, 10.056], [3.367, 4.946, 4.803], [5.591, 10.111, 0.882], [4.805, 6.451, 3.0], [9.605, 5.74, 8.546], [1.576, 4.352, 6.582], [9.993, 3.424, 0.364], [3.623, 8.635, 1.912], [7.232, 2.398, 1.645], [3.317, 6.346, 0.722], [10.247, 7.669, 3.735], [6.843, 7.299, 1.337], [1.625, 2.161, 7.744], [3.762, 0.638, 2.661], [4.695, 0.526, 6.272], [1.845, 7.034, 6.288], [3.331, 0.019, 10.053], [7.53, 7.372, 3.848], [6.07, 2.759, 6.876], [2.187, 8.045, 9.579], [5.633, 9.544, 8.808], [0.855, 4.211, 4.097], [2.25, 9.9, 7.631], [10.17, 1.788, 5.855], [9.584, 3.452, 7.611], [5.877, 2.143, 4.351], [8.587, 1.4, 3.574], [7.996, 3.59, 4.905], [5.697, 5.257, 5.261], [0.926, 10.24, 10.08]], "Si": [[2.104, 3.986, 5.072], [9.347, 7.378, 9.052], [7.166, 8.291, 2.618], [2.193, 9.559, 9.203], [9.72, 0.07, 9.662], [0.025, 2.081, 7.44], [3.534, 7.002, 2.172], [4.72, 9.781, 2.247], [4.942, 0.249, 9.792], [0.366, 9.15, 3.949], [6.685, 6.681, 7.723], [5.964, 1.448, 5.834]]}}, "run_times": ["melt and quench on the learned potential PET-MAD-S 1.6 (with VASP's single points, to correct its pressure), 6 runs (97 to 102 atoms): 5,913 to 6,543 s each on 4 vCPUs (AMD EPYC).", "r²SCAN+rVV10 relaxation in VASP, 6 runs (97 to 102 atoms): 182 to 314 s each on 16 vCPUs (AMD EPYC, Intel Xeon).", "r²SCAN response to a field in VASP, 4 runs (99 to 102 atoms): 559 to 872 s each on 16 vCPUs (AMD EPYC, Intel Xeon).", "r²SCAN+rVV10 force constants in VASP, 4 runs (99 to 102 atoms): 455 to 655 s each on 16 vCPUs (AMD EPYC).", "r²SCAN+rVV10 elastic constants in VASP, 6 runs (97 to 102 atoms): 615 to 1,594 s each on 16 vCPUs (AMD EPYC, Intel Xeon).", "HSE06 levels in VASP, 4 runs (99 to 102 atoms): 90 to 162 s each on 16 vCPUs (AMD EPYC, Intel Xeon).", "r²SCAN optical spectrum in VASP, 4 runs (99 to 102 atoms): 296 to 565 s each on 16 vCPUs (AMD EPYC, Intel Xeon)."]}